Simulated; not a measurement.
{"series": "Binding of NH₂OH, to give Co(II) with n × hydroxylamine, at a net charge of +2", "what_changes": "the number of ligands, n", "about": "These values are gathered from the members' own records, and the series may have further members that aren't given here. A pair of members is compared in the methods that have both. The methods disagree on it if two put it in opposite orders, each by more than any stated margin, and it's otherwise too close to tell if one is within that margin. Signs are counted likewise. A percentage is null where the mean size is within the margin. Agreement between methods doesn't show that they're right.", "quantities": [{"quantity": "log₁₀ K of binding, with 12 outer waters", "methods_and_checks": ["Single points in def2-TZVPD and SMD water, with any CCSD(T) in a local approximation (DLPNO) and near its basis limit, on B3LYP-D4's structures and vibrations of the lowest forms that a learned potential proposed, at 25 °C. Any CCSD(T) has ωB97M-V's outer waters. All methods share their arrangements, which scatter by about 6 kJ/mol a solute, so small differences between members may be chance. Against 553 binding constants that were measured, or follow from measured constants, ωB97M-V's values with 12 outer waters were 2.5 powers of ten off on average (50% of their mean size), with a mean error of +1.8. The other methods' average misses were: PBE0-D3(BJ) 3.3, r²SCAN-D4 2.9, CCSD(T) 2.5 (on 131). Between like-charged cases that differ only in the ion or the ligand, the 2741 changes were off by 67% of their measured mean size, and 92% of the 1754 of a power of ten or more had the right sign. Within one oxidation state, the 2708 changes were off by 67% of their measured mean size, and 92% of the 1736 of a power of ten or more had the right sign. The check of ωB97M-V, whose marks were 2 powers of ten, 50% and 85%, was missed."], "members": [{"member": "n = 1", "note": "[Co(H₂O)₆]²⁺ + NH₂OH ⇌ [Co(NH₂OH)(H₂O)₅]²⁺ + H₂O.", "ωB97M-V": 3.8, "PBE0-D3(BJ)": 5.0, "r²SCAN-D4": 5.1}, {"member": "n = 2", "note": "[Co(NH₂OH)(H₂O)₅]²⁺ + NH₂OH ⇌ [Co(NH₂OH)₂(H₂O)₄]²⁺ + H₂O.", "ωB97M-V": 3.1, "PBE0-D3(BJ)": 3.4, "r²SCAN-D4": 3.2}, {"member": "n = 3", "note": "[Co(NH₂OH)₂(H₂O)₄]²⁺ + NH₂OH ⇌ [Co(NH₂OH)₃(H₂O)₃]²⁺ + H₂O.", "ωB97M-V": 2.3, "PBE0-D3(BJ)": 2.7, "r²SCAN-D4": 3.1}], "agreement": {"margin": 0.5, "all methods": {"on_each_member's_sign": {"agree": 3, "disagree": 0}, "on_each_pair's_order": {"agree": 2, "disagree": 0, "too_close_to_tell": 1}}, "PBE0-D3(BJ) against ωB97M-V": {"on_each_member's_sign": {"agree": 3, "disagree": 0}, "on_each_pair's_order": {"agree": 3, "disagree": 0}, "mean_difference": 0.633, "mean_absolute_difference_as_percent_of_the_mean_size": 20.7, "mean_absolute_difference_in_changes_between_members_as_percent_of_their_mean_size": 60.0}, "r²SCAN-D4 against ωB97M-V": {"on_each_member's_sign": {"agree": 3, "disagree": 0}, "on_each_pair's_order": {"agree": 2, "disagree": 0, "too_close_to_tell": 1}, "mean_difference": 0.733, "mean_absolute_difference_as_percent_of_the_mean_size": 23.9, "mean_absolute_difference_in_changes_between_members_as_percent_of_their_mean_size": 80.0}}}, {"quantity": "log₁₀ K of binding, with no outer waters", "methods_and_checks": ["Single points in def2-TZVPD and SMD water, with any CCSD(T) in a local approximation (DLPNO) and near its basis limit, on B3LYP-D4's structures and vibrations of the lowest forms that a learned potential proposed, at 25 °C. Each species' form was chosen by ωB97M-V, allowing for outer waters, and so needn't be its lowest without them, or in another method. Against 553 binding constants that were measured, or follow from measured constants, ωB97M-V's values with no outer waters were 9.3 powers of ten off on average (185% of their mean size), with a mean error of +9.3. The other methods' average misses were: PBE0-D3(BJ) 10.0, r²SCAN-D4 10.1, LC-ωPBE-D3(BJ) 10.4, CCSD(T) 9.1 (on 188). Between like-charged cases that differ only in the ion or the ligand, the 2741 changes were off by 121% of their measured mean size, and 93% of the 1754 of a power of ten or more had the right sign. Within one oxidation state, the 2708 changes were off by 120% of their measured mean size, and 93% of the 1736 of a power of ten or more had the right sign. The check of ωB97M-V, whose marks were 2 powers of ten, 50% and 85%, was missed."], "members": [{"member": "n = 1", "note": "[Co(H₂O)₆]²⁺ + NH₂OH ⇌ [Co(NH₂OH)(H₂O)₅]²⁺ + H₂O.", "ωB97M-V": 0.9, "PBE0-D3(BJ)": 1.7, "r²SCAN-D4": 2.6, "LC-ωPBE-D3(BJ)": 1.7}, {"member": "n = 2", "note": "[Co(NH₂OH)(H₂O)₅]²⁺ + NH₂OH ⇌ [Co(NH₂OH)₂(H₂O)₄]²⁺ + H₂O.", "ωB97M-V": 3.2, "PBE0-D3(BJ)": 4.2, "r²SCAN-D4": 3.9, "LC-ωPBE-D3(BJ)": 4.3}, {"member": "n = 3", "note": "[Co(NH₂OH)₂(H₂O)₄]²⁺ + NH₂OH ⇌ [Co(NH₂OH)₃(H₂O)₃]²⁺ + H₂O.", "ωB97M-V": 1.8, "PBE0-D3(BJ)": 2.4, "r²SCAN-D4": 2.3, "LC-ωPBE-D3(BJ)": 2.5}], "agreement": {"margin": 0.5, "all methods": {"on_each_member's_sign": {"agree": 3, "disagree": 0}, "on_each_pair's_order": {"agree": 2, "disagree": 0, "too_close_to_tell": 1}}, "PBE0-D3(BJ) against ωB97M-V": {"on_each_member's_sign": {"agree": 3, "disagree": 0}, "on_each_pair's_order": {"agree": 3, "disagree": 0}, "mean_difference": 0.8, "mean_absolute_difference_as_percent_of_the_mean_size": 40.7, "mean_absolute_difference_in_changes_between_members_as_percent_of_their_mean_size": 17.4}, "r²SCAN-D4 against ωB97M-V": {"on_each_member's_sign": {"agree": 3, "disagree": 0}, "on_each_pair's_order": {"agree": 2, "disagree": 0, "too_close_to_tell": 1}, "mean_difference": 0.967, "mean_absolute_difference_as_percent_of_the_mean_size": 49.2, "mean_absolute_difference_in_changes_between_members_as_percent_of_their_mean_size": 52.2}, "LC-ωPBE-D3(BJ) against ωB97M-V": {"on_each_member's_sign": {"agree": 3, "disagree": 0}, "on_each_pair's_order": {"agree": 3, "disagree": 0}, "mean_difference": 0.867, "mean_absolute_difference_as_percent_of_the_mean_size": 44.1, "mean_absolute_difference_in_changes_between_members_as_percent_of_their_mean_size": 17.4}}}, {"quantity": "the product's shortest bond from the centre to that ligand, in Å", "methods_and_checks": ["B3LYP-D4 in C-PCM water, with no outer waters. Each species' form was chosen by ωB97M-V, allowing for outer waters, and so needn't be its lowest without them, or in another method."], "members": [{"member": "n = 1", "note": "In [Co(NH₂OH)(H₂O)₅]²⁺.", "B3LYP-D4": 2.001}, {"member": "n = 2", "note": "In [Co(NH₂OH)₂(H₂O)₄]²⁺.", "B3LYP-D4": 2.042}, {"member": "n = 3", "note": "In [Co(NH₂OH)₃(H₂O)₃]²⁺.", "B3LYP-D4": 2.042}]}]}